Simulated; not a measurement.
{"formula": "La3CoSb", "space_group": "Pnma", "property": "magnetic ground state among collinear orders", "method": {"name": "r²SCAN+rVV10", "program": "dft", "known_error": "On metals of V to Ni other than oxides and halides in our tests, it told rightly whether a magnet has a net moment or is an antiferromagnet in 82 of 96, made strong magnets' net moments 14% too large on average, and gave moments to 13 of 22 that have no magnetic order. Its competing phases and elements may have used any of our builds. Put on one zero, their energies agreed within 0.13 meV per atom in nine of ten, but about one magnetic run in fifty ended in another state."}, "notes": ["The moments are spins alone, and a site's is that within a sphere whose radius is about 0.4 of its atom's shortest bond.", "A label such as La1 counts that element's sites, in the structure's order.", "The values with spin–orbit coupling rest on a further run, with no atom moved and the spins started along c. All the others leave it out.", "r²SCAN puts the magnetic metals Cr, Fe and Co too low in energy beside many of their compounds, so one that has been made can seem unstable, most of all where that element is among its competing phases.", "Plain r²SCAN's moments in the antiferromagnetic metals that we tested were about right where the measured ones are large, but 1 to 2 μB too high where those are about 2 μB or less. Plain r²SCAN also gives moments, small or large, to many metals that have no magnetic order."], "caution": "Some of these results are doubtful; see the notes after them.", "structure": {"cell": {"a": 8.327, "b": 4.712, "c": 14.899}, "sites": [["La", "4c", 0.0392, 0.25, 0.0958], ["La", "4c", 0.1447, 0.25, 0.5063], ["La", "4c", 0.2909, 0.25, 0.7938], ["Co", "4c", 0.175, 0.25, 0.935], ["Sb", "4c", 0.4216, 0.25, 0.1796]], "relaxed_in": "r²SCAN+rVV10", "starting_structure": "a calculated one from the Alexandria database"}, "values": {"magnetic_order": "antiferromagnetic", "kind_of_order_is_decided_in_this_method": true, "net_moment_μB_per_formula_unit": 0.0, "site_moments_μB": {"La1": [0.08, -0.08], "La2": [0.05, -0.05], "Co": [0.27, -0.27, 0.25, -0.25]}, "with_spin_orbit": {"sizes_of_spin_moments_μB": {"Co": 0.27}}, "without_it_on_the_same_k_points": {"sizes_of_spin_moments_μB": {"Co": 0.27}}, "list_of_orders": [{"order": "the ground state's order (spins opposed in none of the Co–Co pairs at 4.22 Å, all at 6.24 Å and half at 6.93 Å)", "energy_meV_per_magnetic_atom": -3.5}, {"order": "spins opposed in all of the Co–Co pairs at 4.22 Å, all at 6.24 Å and all at 6.93 Å", "energy_meV_per_magnetic_atom": -1.6}, {"order": "spins opposed in all of the Co–Co pairs at 4.22 Å, all at 6.24 Å and none at 6.93 Å", "energy_meV_per_magnetic_atom": -1.6}, {"order": "no moments", "energy_meV_per_magnetic_atom": 0}]}, "ground_state": {"method": "r²SCAN+rVV10", "program": "dft", "energy_above_hull_meV_per_atom": 11}, "notes_on_the_results": {"notes": ["By their coarse meshes of k-points, the list's energies can be several meV off.", "Spins are parallel out to 4.71 Å, and opposed in all of the Co–Co pairs at 6.21 Å and in half at 6.91 Å. Only some starts reach its moments, and DFT often gives such a metal moments that the real one lacks, so this one's may not be real.", "This is the lowest state found from 12 collinear starts. The list's distances and energies, per Co, are from rougher runs with fewer k-points, on the structure relaxed from parallel spins. With the two compared states relaxed and with the full k-points, this state lies 5.5 meV per Co below the state without moments."]}}